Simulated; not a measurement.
{"formula": "FeIn2AlO6", "space_group": "R3", "property": "effective masses", "method": {"name": "r²SCAN+U without spin–orbit coupling or phonons, as the bare bands' conductivity masses, averaged over each edge's carriers at 300 K", "program": "The DFT code and BoltzTraP2 26.3.1"}, "notes": ["A carrier's mass is the harmonic mean over directions.", "The distance to the next band is the least at one k-point, among the states within 0.1 eV of the edge.", "The masses are averaged over magnetic domains.", "Spin–orbit coupling on its heavy atoms can change the masses markedly.", "The moments are held in their order, which a real crystal may have lost at 300 K. Another order, even of nearly the same energy, can halve or double a heavy mass.", "These masses can depend strongly on the U, and with the same U two codes differed by a quarter in one of our tests. Real carriers in such a crystal may hop as small polarons, which are left out.", "The remaining notes are on the crystal's structure and ground state.", "In our tests on oxides, the gap in r²SCAN with a U missed measured ones by 0.5 eV on average, and was about as often too wide as too narrow.", "r²SCAN+U can choose the wrong magnetic order, or give one to a crystal that really has none."], "caution": "Some of these results are doubtful; see the notes after them.", "structure": {"cell": {"a": 5.222, "c": 13.735}, "sites": [["Fe", "3a", 0, 0, 0], ["In", "3a", 0, 0, 0.2173], ["In", "3a", 0, 0, 0.7218], ["Al", "3a", 0, 0, 0.5046], ["O", "9b", 0.0031, 0.3854, 0.77], ["O", "9b", 0.0255, 0.6292, 0.2655]], "relaxed_in": "r²SCAN+U (U = 2.5 eV on Fe)", "starting_structure": "a calculated one from the Alexandria database"}, "values": {"electron_mass_mₑ": 12, "electron_masses_by_direction_mₑ": {"in the ab plane": 8.9, "along c": 29}, "electron_density_of_states_mass_mₑ": 6.0, "effective_density_of_conduction_states_at_300_K_per_cm3": 3.7e+20, "distance_to_the_next_conduction_band_of_its_spin_eV": 0.01, "hole_mass_mₑ": 5.1, "hole_masses_by_direction_mₑ": {"in the ab plane": 4.9, "along c": 5.6}, "hole_density_of_states_mass_mₑ": 9.7, "effective_density_of_valence_states_at_300_K_per_cm3": 7.6e+20, "distance_to_the_next_valence_band_of_its_spin_eV": 0.04}, "ground_state": {"method": "r²SCAN+U", "program": "dft", "energy_above_hull_meV_per_atom": 60, "magnetic_order": "antiferromagnetic"}, "notes_on_the_results": {"notes": ["The magnetic cell is twice as large as the crystal's primitive cell. That folds the bands, so the next band can be the same one, brought from another wavevector."], "on_the_method": {"known_error": "We have no test on magnets or on bands as narrow as its electrons' and holes', whose masses depend strongly on the functional and the U, and whose real carriers often hop as small polarons."}}, "run_times": {"this_property": ["r²SCAN+U single point with band energies, 6 runs (20 atoms, 216 k-points, spin-polarised): from 46 s (bands at 1 k-point) to 2.2 min (bands at 300 k-points) on 16 vCPUs (AMD EPYC), summing to 8.7 min.", "BoltzTraP2, band interpolation and Boltzmann transport (20 atoms, 16 bands, 549 irreducible k-points): 17 s on 4 vCPUs (AMD EPYC).", "Together these used 2.3 vCPU-hours."]}}